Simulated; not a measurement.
{"formula": "WOF3", "space_group": "P2_12_12_1", "property": "effective masses", "method": {"name": "r²SCAN+U without spin–orbit coupling or phonons, as the bare bands' conductivity masses, averaged over each edge's carriers at 300 K", "program": "The DFT code and BoltzTraP2 26.3.1"}, "notes": ["A carrier's mass is the harmonic mean over directions.", "The distance to the next band is the least at one k-point, among the states within 0.1 eV of the edge.", "Spin–orbit coupling on its heavy atoms can change the masses markedly.", "The moments are held in their order, which a real crystal may have lost at 300 K. Another order, even of nearly the same energy, can halve or double a heavy mass.", "Values are capped at 50 mₑ. A heavier mass is only rough, and the interpolation's noise can make it far too light.", "These masses can depend strongly on the U, and with the same U two codes differed by a quarter in one of our tests. Real carriers in such a crystal may hop as small polarons, which are left out.", "Coordinates of k are in the reciprocal axes of the conventional cell.", "The remaining notes are on the crystal's structure and ground state.", "The gap in r²SCAN+U may be too narrow, but a U on Mo or W can also open a gap in a crystal that is really a metal.", "The magnetic orders were compared without spin–orbit coupling, which is strong on W, and can change which is lowest.", "r²SCAN+U can choose the wrong magnetic order, or give one to a crystal that really has none.", "A U can give moments to a compound with one d electron that really has none, as it does the metal SrVO₃, and VO₂, whose ions really pair."], "caution": "Some of these results are doubtful; see the notes after them.", "structure": {"cell": {"a": 5.103, "b": 5.555, "c": 9.226}, "sites": [["W", "4a", 0.1521, 0.1272, 0.1424], ["O", "4a", 0.0152, 0.3785, 0.2418], ["F", "4a", 0.0286, 0.8982, 0.7407], ["F", "4a", 0.1712, 0.6448, 0.4978], ["F", "4a", 0.2394, 0.1052, 0.5097]], "relaxed_in": "r²SCAN+U (U = 3 eV on W)", "starting_structure": "a calculated one from the Materials Project"}, "values": {"electron_mass_mₑ": 1.4, "electron_masses_by_direction_mₑ": {"along b": 0.46, "along a": "over 50", "along c": "over 50"}, "electron_density_of_states_mass_mₑ": 7.0, "effective_density_of_conduction_states_at_300_K_per_cm3": 4.6e+20, "conduction_bottom_at": "zone-boundary point k = (0, 0, 0.5)", "distance_to_the_next_conduction_band_of_its_spin_eV": 0.61, "hole_mass_mₑ": 21, "hole_masses_by_direction_mₑ": {"along b": 14, "along a": 15, "along c": "over 50"}, "hole_density_of_states_mass_mₑ": 13, "effective_density_of_valence_states_at_300_K_per_cm3": 1.1e+21, "valence_top_at": "zone-boundary point k = (0, 0, 0.5)", "distance_to_the_next_valence_band_of_its_spin_eV": 0.0}, "ground_state": {"method": "r²SCAN+U", "program": "dft", "energy_above_hull_meV_per_atom": 0, "magnetic_order": "antiferromagnetic"}, "notes_on_the_results": {"notes": ["Electrons, whose edge lies at the zone-boundary point k = (0, 0, 0.5): 0.46 mₑ along b, 150 along a and 310 along c, with a harmonic mean of 1.38. Their density-of-states mass, with all bands and valleys, is 6.97 mₑ. At the edge's own wavevector, the next band of its spin lies 0.64 eV higher. Among the states within 0.1 eV of the edge, that vertical distance falls to about 0.61 eV.", "Holes, whose edge lies at the zone-boundary point k = (0, 0, 0.5): 13.8 mₑ along b, 15.4 along a and 130 along c, with a harmonic mean of 20.7. Their density-of-states mass, with all bands and valleys, is 12.6 mₑ. At the edge's own wavevector, the next band of its spin lies 0.21 eV lower. Among the states within 0.1 eV of the edge, that vertical distance falls to zero."], "on_the_method": {"known_error": "We have no test on magnets or on bands as narrow as its holes', whose masses depend strongly on the functional and the U, and whose real carriers often hop as small polarons."}}, "run_times": {"this_property": ["r²SCAN+U single point with band energies, 6 runs (20 atoms, 168 k-points, spin-polarised): from 24 s (bands at 1 k-point) to 80 s (bands at 320 k-points) on 16 vCPUs (AMD EPYC), summing to 5.8 min.", "BoltzTraP2, band interpolation and Boltzmann transport (20 atoms, 6 bands, 566 irreducible k-points): 5 s on 4 vCPUs (AMD EPYC).", "Together these used 94 vCPU-minutes."]}}